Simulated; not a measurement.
{"formula": "CdZn3O4", "space_group": "Pmn2_1", "property": "infrared spectrum", "method": {"name": "r²SCAN, from the harmonic vibrations at Γ and the Born charges", "program": "dft", "known_error": "In our tests of r²SCAN on 200 measured infrared and Raman lines of 41 crystals, half of the frequencies were within 1.6% and nine in ten within 7%, soft ones worst, but no intensity was compared with a measurement."}, "notes": ["By symmetry, the optical modes are 10A2, seen in Raman spectra alone; and 13A1 + 9B1 + 13B2, seen in both Raman and infrared spectra.", "Only a few kinds of bond are examined in naming a mode's motion, so it may also stretch others.", "The lines are at their harmonic, transverse frequencies. Stability away from Γ wasn't calculated. Intensities are areas, averaged over directions and for a mole of the formula as it's written. A relative one has the largest as 100, and is null where symmetry forbids the line. Brackets give the direction of the field that is absorbed. Only the main shares of the kinetic energy are given.", "The remaining notes are on the crystal's structure and ground state.", "The gap of an oxide of Zn, Cd, In or tetravalent Sn in r²SCAN is often half the real one."], "caution": "Some of these results are doubtful; see the notes after them.", "values": {"infrared_active_lines": 35, "strongest_line_cm-1": 378, "its_intensity_km_per_mol": 1327, "total_intensity_km_per_mol": 4212, "highest_polar_longitudinal_frequency_cm-1": 553, "lines": [{"frequency_cm-1": 67, "symmetry": "A2", "relative_intensity": null, "raman_active": true, "kinetic_energy": "Cd 65%, Zn 24%"}, {"frequency_cm-1": 74, "symmetry": "A1 (∥ c)", "relative_intensity": 0, "raman_active": true, "kinetic_energy": "Cd 61%, Zn 29%"}, {"frequency_cm-1": 85, "symmetry": "A2", "relative_intensity": null, "raman_active": true, "kinetic_energy": "Zn 84%"}, {"frequency_cm-1": 89, "symmetry": "B2 (∥ b)", "relative_intensity": 0, "raman_active": true, "kinetic_energy": "Cd 83%"}, {"frequency_cm-1": 102, "symmetry": "B1 (∥ a)", "relative_intensity": 0, "raman_active": true, "kinetic_energy": "Zn 47%, Cd 42%"}, {"frequency_cm-1": 112, "symmetry": "A1 (∥ c)", "relative_intensity": 0, "raman_active": true, "kinetic_energy": "Zn 71%, Cd 18%"}, {"frequency_cm-1": 113, "symmetry": "B2 (∥ b)", "relative_intensity": 0, "raman_active": true, "kinetic_energy": "Zn 71%, Cd 18%"}, {"frequency_cm-1": 118, "symmetry": "A2", "relative_intensity": null, "raman_active": true, "kinetic_energy": "Zn 88%"}, {"frequency_cm-1": 124, "symmetry": "B1 (∥ a)", "relative_intensity": 0, "raman_active": true, "kinetic_energy": "Zn 86%"}, {"frequency_cm-1": 128, "symmetry": "A1 (∥ c)", "relative_intensity": 0, "raman_active": true, "kinetic_energy": "Cd 62%, Zn 32%"}, {"frequency_cm-1": 140, "symmetry": "B2 (∥ b)", "relative_intensity": 0, "raman_active": true, "kinetic_energy": "Zn 54%, Cd 39%"}, {"frequency_cm-1": 154, "symmetry": "A2", "relative_intensity": null, "raman_active": true, "kinetic_energy": "Zn 86%"}, {"frequency_cm-1": 158, "symmetry": "B1 (∥ a)", "relative_intensity": 0, "raman_active": true, "kinetic_energy": "Zn 89%"}, {"frequency_cm-1": 161, "symmetry": "A1 (∥ c)", "relative_intensity": 0, "raman_active": true, "kinetic_energy": "Zn 90%"}, {"frequency_cm-1": 200, "symmetry": "A2", "relative_intensity": null, "raman_active": true, "kinetic_energy": "Zn 75%, Cd 19%"}, {"frequency_cm-1": 207, "symmetry": "B2 (∥ b)", "relative_intensity": 0, "raman_active": true, "kinetic_energy": "Zn 90%"}, {"frequency_cm-1": 216, "symmetry": "B2 (∥ b)", "relative_intensity": 0, "raman_active": true, "kinetic_energy": "Zn 87%"}, {"frequency_cm-1": 225, "symmetry": "A1 (∥ c)", "relative_intensity": 0, "raman_active": true, "kinetic_energy": "Zn 94%"}, {"frequency_cm-1": 229, "symmetry": "B1 (∥ a)", "relative_intensity": 0, "raman_active": true, "kinetic_energy": "Zn 84%"}, {"frequency_cm-1": 240, "symmetry": "A1 (∥ c)", "relative_intensity": 0, "raman_active": true, "kinetic_energy": "Zn 88%"}, {"frequency_cm-1": 248, "symmetry": "B2 (∥ b)", "relative_intensity": 0, "raman_active": true, "kinetic_energy": "Zn 90%"}, {"frequency_cm-1": 350, "symmetry": "A1 (∥ c)", "relative_intensity": 89, "raman_active": true, "kinetic_energy": "O 85%"}, {"frequency_cm-1": 371, "symmetry": "B2 (∥ b)", "relative_intensity": 10, "raman_active": true, "kinetic_energy": "O 92%"}, {"frequency_cm-1": 378, "symmetry": "B1 (∥ a)", "relative_intensity": 100, "raman_active": true, "kinetic_energy": "O 82%, Zn 15%", "motion": "stretches Zn–O"}, {"frequency_cm-1": 380, "symmetry": "B2 (∥ b)", "relative_intensity": 91, "raman_active": true, "kinetic_energy": "O 84%", "motion": "stretches Zn–O"}, {"frequency_cm-1": 397, "symmetry": "A2", "relative_intensity": null, "raman_active": true, "kinetic_energy": "O 89%"}, {"frequency_cm-1": 403, "symmetry": "A1 (∥ c)", "relative_intensity": 0, "raman_active": true, "kinetic_energy": "O 89%"}, {"frequency_cm-1": 409, "symmetry": "A2", "relative_intensity": null, "raman_active": true, "kinetic_energy": "O 86%", "motion": "stretches Zn–O"}, {"frequency_cm-1": 426, "symmetry": "B2 (∥ b)", "relative_intensity": 1, "raman_active": true, "kinetic_energy": "O 89%", "motion": "stretches Zn–O"}, {"frequency_cm-1": 433, "symmetry": "B1 (∥ a)", "relative_intensity": 3, "raman_active": true, "kinetic_energy": "O 89%", "motion": "stretches Zn–O"}, {"frequency_cm-1": 436, "symmetry": "A1 (∥ c)", "relative_intensity": 15, "raman_active": true, "kinetic_energy": "O 94%", "motion": "stretches Zn–O"}, {"frequency_cm-1": 443, "symmetry": "A1 (∥ c)", "relative_intensity": 0, "raman_active": true, "kinetic_energy": "O 90%", "motion": "stretches Zn–O"}, {"frequency_cm-1": 450, "symmetry": "A2", "relative_intensity": null, "raman_active": true, "kinetic_energy": "O 88%", "motion": "stretches Zn–O"}, {"frequency_cm-1": 451, "symmetry": "B1 (∥ a)", "relative_intensity": 0, "raman_active": true, "kinetic_energy": "O 91%", "motion": "stretches Zn–O"}, {"frequency_cm-1": 466, "symmetry": "B2 (∥ b)", "relative_intensity": 1, "raman_active": true, "kinetic_energy": "O 93%", "motion": "stretches Zn–O"}, {"frequency_cm-1": 488, "symmetry": "A2", "relative_intensity": null, "raman_active": true, "kinetic_energy": "O 92%", "motion": "stretches Zn–O"}, {"frequency_cm-1": 488, "symmetry": "A1 (∥ c)", "relative_intensity": 0, "raman_active": true, "kinetic_energy": "O 94%", "motion": "stretches Zn–O"}, {"frequency_cm-1": 496, "symmetry": "B1 (∥ a)", "relative_intensity": 0, "raman_active": true, "kinetic_energy": "O 93%", "motion": "stretches Zn–O"}, {"frequency_cm-1": 501, "symmetry": "A1 (∥ c)", "relative_intensity": 2, "raman_active": true, "kinetic_energy": "O 96%", "motion": "stretches Zn–O"}, {"frequency_cm-1": 508, "symmetry": "B2 (∥ b)", "relative_intensity": 0, "raman_active": true, "kinetic_energy": "O 96%", "motion": "stretches Zn–O"}, {"frequency_cm-1": 513, "symmetry": "B1 (∥ a)", "relative_intensity": 0, "raman_active": true, "kinetic_energy": "O 100%", "motion": "stretches Zn–O"}, {"frequency_cm-1": 520, "symmetry": "A2", "relative_intensity": null, "raman_active": true, "kinetic_energy": "O 95%", "motion": "stretches Zn–O"}, {"frequency_cm-1": 532, "symmetry": "B2 (∥ b)", "relative_intensity": 1, "raman_active": true, "kinetic_energy": "O 96%", "motion": "stretches Zn–O"}, {"frequency_cm-1": 537, "symmetry": "A1 (∥ c)", "relative_intensity": 0, "raman_active": true, "kinetic_energy": "O 99%", "motion": "stretches Zn–O"}, {"frequency_cm-1": 546, "symmetry": "B2 (∥ b)", "relative_intensity": 0, "raman_active": true, "kinetic_energy": "O 96%", "motion": "stretches Zn–O"}]}, "structure": {"cell": {"a": 6.657, "b": 5.757, "c": 5.338}, "sites": [["Cd", "2a", 0, 0.1637, 0], ["Zn", "2a", 0, 0.8226, 0.4986], ["Zn", "4b", 0.2486, 0.3361, 0.5005], ["O", "2a", 0, 0.1585, 0.583], ["O", "2a", 0, 0.8025, 0.129], ["O", "4b", 0.2325, 0.6545, 0.6319]], "relaxed_in": "r²SCAN", "starting_structure": "a calculated one from the Alexandria database"}, "ground_state": {"method": "r²SCAN", "program": "dft", "energy_above_hull_meV_per_atom": 25, "magnetic_order": "none"}, "notes_on_the_results": {"notes": ["The second strongest line, at 380 cm⁻¹, is 91% as strong as the strongest, so a small error could make them change places.", "The Born charges, as means over directions and each element's atoms, are 2.28 for Cd, 2.14 for Zn and −2.18 for O.", "The remaining notes are on the crystal's structure and ground state.", "Learned potentials relaxed some other structures of this formula and put them higher, and DFT didn't calculate them, so one may still be lower."]}, "run_times": {"this_property": ["r²SCAN DFPT Γ-point phonons, permittivity and Born charges with their ground state (16 atoms, 200 k-points, 990-point k-mesh for the density and further k-points of its own for the field's response): 4.9 min on 16 vCPUs (AMD EPYC)."]}}